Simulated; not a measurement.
{"formula": "Y6ScZn2", "space_group": "C2/m", "property": "plasma frequency and Fermi velocity", "method": {"name": "r²SCAN", "program": "The DFT code and BoltzTraP2 26.3.1", "known_error": "In our tests on 28 metals, its plasma frequencies missed the measured ones by 13% in the median and were mostly too high, most of all in the magnets Fe and FeSn, at 1.7 and 2.6 times the measured."}, "notes": ["BoltzTraP2 interpolated the bands from 1986 irreducible k-points. The sums over the Fermi surface are at 300 K, without spin–orbit coupling. The plasma frequency is Drude's, unscreened. All electrons are taken to have one mean free path λ, which isn't calculated. Correlations that make electrons heavier are left out.", "These are the figures of the magnetic order that is given, and can change much with that order."], "caution": "The crystal's structure or ground state is in some doubt; see the notes after the results.", "values": {"plasma_frequency_eV": 2.24, "rms_fermi_velocity_1e5_m_per_s": 2.55, "resistivity_times_mean_free_path_1e-16_ohm_m2": 27.0, "lowest_plasma_frequency_eV": 1.76, "highest_plasma_frequency_eV": 2.66, "resistivity_times_mean_free_path_along_best_axis_1e-16_ohm_m2": 21.0, "resistivity_times_mean_free_path_along_worst_axis_1e-16_ohm_m2": 39.6, "spin_polarisation_of_current_percent": 6}, "structure": {"cell": {"a": 12.284, "b": 3.611, "c": 11.996, "beta": 111.9}, "sites": [["Y", "4i", 0.0413, 0, 0.3141], ["Y", "4i", 0.3171, 0, 0.1206], ["Y", "4i", 0.3317, 0, 0.4077], ["Sc", "2a", 0, 0, 0], ["Zn", "4i", 0.3466, 0, 0.816]], "relaxed_in": "r²SCAN", "starting_structure": "a calculated one from the Alexandria database"}, "ground_state": {"method": "r²SCAN", "program": "dft", "energy_above_hull_meV_per_atom": 67, "magnetic_order": "ferromagnetic"}, "notes_on_the_results": {"notes": ["The plasma frequency is 2.66 eV along b, 2.22 at 11° from a and 1.76 at 11° from the normal to the ab plane, with a root mean square of 2.24.", "The resistivity times λ is 21.0 × 10⁻¹⁶ Ω m² along b, 26.0 at 10° from a and 39.6 at 10° from the normal to the ab plane, with a harmonic mean of 27.0.", "The mean plasma frequency is 1.63 eV for the majority spin and 1.54 eV for the minority spin, which add in squares. In these sums the two spins have 0.47 and 0.34 states per eV and atom, with root-mean-square velocities of 2.45 and 2.69 × 10⁵ m/s. With one relaxation time, the current's spin polarisation is 6%, in favour of the majority spin.", "The remaining notes are on the crystal's structure and ground state.", "DFT often gives a metal weak moments that the real one lacks, so this one's may not be real."]}, "run_times": {"this_property": ["r²SCAN single point with band energies, 8 runs (9 atoms, 432 k-points, spin-polarised): from 48 s (bands at 320 k-points) to 98 s (bands at 663 k-points) on 16 vCPUs (AMD EPYC), summing to 9.3 min.", "BoltzTraP2, band interpolation and Boltzmann transport, 4 runs (9 atoms, 18 bands): from 5 s (96 irreducible k-points) to 19 s (1,986 irreducible k-points) on 4 vCPUs (Intel Xeon), summing to 35 s.", "Together these used 2.5 vCPU-hours."]}}